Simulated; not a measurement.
{"formula": "RbSF5", "space_group": "Pnma", "property": "Bader charges", "method": {"name": "r²SCAN, with Bader's analysis of the density", "program": "our DFT code", "known_error": "In our tests on over 100 crystals, our DFT code's and VASP's mean charges of an element differed by 0.01 e in the median, and by about 0.3 e at most, in perchlorates, where our DFT code's match a calculation with all the electrons."}, "notes": ["A Bader charge is not an oxidation state: in a salt it's usually smaller, and in an alloy it also counts how the atoms share the space.", "Our own script averages the atoms' charges, and gives any maximum of the density on a bond between two like atoms of a non-metal or metalloid to those atoms.", "The remaining notes are on the crystal's structure and ground state.", "The gap of a halide in r²SCAN is typically 25 to 35% too narrow, by our tests."], "values": {"mean_charges_e": {"Rb": 0.94, "S": 2.38, "F": -0.66}, "mean_basin_volumes_Å3": {"Rb": 26.0, "S": 10.2, "F": 15.1}}, "structure": {"cell": {"a": 9.845, "b": 6.105, "c": 7.652}, "sites": [["Rb", "4c", 0.1581, 0.25, 0.1515], ["S", "4c", 0.0951, 0.25, 0.651], ["F", "4c", 0.2508, 0.25, 0.7138], ["F", "8d", 0.0746, 0.0447, 0.8123], ["F", "8d", 0.1469, 0.0508, 0.5029]], "relaxed_in": "r²SCAN", "starting_structure": "a measured one from the Crystallography Open Database"}, "ground_state": {"method": "r²SCAN", "program": "our DFT code", "energy_above_hull_meV_per_atom": 0, "magnetic_order": "none"}, "notes_on_the_results": {"notes": ["The basins leave out 3% of the cell, where the density is under 0.001 electrons per bohr³."]}, "run_times": {"this_property": ["Our DFT code, r²SCAN single point with Bader charges (28 atoms, 80 k-points): 16 s on 16 vCPUs (AMD EPYC)."]}}